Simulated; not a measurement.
{"formula": "ZnBeTe2", "space_group": "Pmc2_1", "property": "Bader charges", "method": {"name": "r²SCAN+rVV10, with Bader's analysis of the density", "program": "our DFT code", "known_error": "In our tests on over 100 crystals, our DFT code's and VASP's mean charges of an element differed by 0.01 e in the median, and by about 0.3 e at most, in perchlorates, where our DFT code's match a calculation with all the electrons."}, "notes": ["A Bader charge is not an oxidation state: in a salt it's usually smaller, and in an alloy it also counts how the atoms share the space.", "Our own script averages the atoms' charges, and gives any maximum of the density on a bond between two like atoms of a non-metal or metalloid to those atoms.", "The values leave out spin–orbit coupling.", "The remaining notes are on the crystal's structure and ground state.", "The gap in r²SCAN+rVV10 is typically 20 to 30% too narrow, by our tests.", "With spin–orbit coupling a gap in r²SCAN+rVV10 is usually too narrow, so it needn't be nearer the real one than the gap without."], "structure": {"cell": {"a": 4.118, "b": 7.172, "c": 6.815}, "sites": [["Zn", "2a", 0, 0.1702, 0], ["Be", "2b", 0.5, 0.3381, 0.4963], ["Te", "2a", 0, 0.1796, 0.385], ["Te", "2b", 0.5, 0.3486, 0.8568]], "relaxed_in": "r²SCAN+rVV10", "starting_structure": "a calculated one from the Alexandria database"}, "values": {"mean_charges_e": {"Zn": 0.58, "Be": 1.55, "Te": -1.07}, "mean_basin_volumes_Å3": {"Zn": 16.4, "Be": 3.1, "Te": 40.6}}, "ground_state": {"method": "r²SCAN+rVV10", "program": "our DFT code", "energy_above_hull_meV_per_atom": 18, "magnetic_order": "none"}, "run_times": {"this_property": ["Our DFT code, r²SCAN+rVV10 single point with Bader charges (8 atoms, 180 k-points): 28 s on 4 vCPUs (AMD EPYC)."]}}